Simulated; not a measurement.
{"fragment": "SiH2", "formula": "SiH2", "face": "Rh(211)", "about": "Part of a network of reactions for the thermal atomic layer deposition of Rh on itself. The slab was cut from the crystal at rev-vdW-DF2's lattice (a = 3.811 Å), and is 8.4 Å thick, with its lowest 50% of atoms held. It has (111) terraces three atoms wide, between (100) steps. In rev-vdW-DF2's tests of this slab with Cl, CO and an adatom, a finer k-mesh than the energies' moved an energy of adsorption by up to 0.02 eV (1.3%), a wider cell (where the site was the same) by 0.006 eV (0.4%), and more held layers by 0.03 eV (1.7%), where the percentages are of those energies' mean size. The clean slab has no moment in rev-vdW-DF2, but r²SCAN+rVV10 has a magnetic state that is 2 meV an atom lower, which isn't used.", "method": "Plane-wave PAW DFT. rev-vdW-DF2 made the structures and vibrations, from starts that learned potentials proposed, and r²SCAN+rVV10, optB88-vdW and RPBE are single points on those structures. optB88-vdW is close kin to rev-vdW-DF2, so their agreement shows little, and RPBE has no dispersion, so it binds large fragments too weakly. A star marks what is adsorbed. Each fragment is alone in its cell on a clean face, where a film that grows is crowded and rough. Energies are electronic, with no zero-point energy unless they say so. The slab is Rh72, with its lowest 36 atoms held, in a cell of 1.07 nm² by 22.5 Å, with a dipole correction. Its k-mesh is 2×2 shifted for structures and 3×3 for energies, which are extrapolated from a Gaussian smearing of 0.2 eV. Each energy had a search for lower electronic states. rev-vdW-DF2's also tested for a magnet, and the other methods have spin only where it found one. Free molecules and solids were relaxed in rev-vdW-DF2 too, in cells and meshes of their own, and each method has one cutoff for them and the slab. Atoms count as bonded within 1.22 times the sum of their covalent radii plus 0.1 Å, and hollows of different stacking aren't told apart. Wavenumbers are with the slab held still, so by the reduced mass the stretch of a bond to one of its atoms is too low, by up to about half where that atom is much the lighter.", "search": "The learned potential PET-MAD relaxed 32 starts, which were made by docking it at random sites. It then tried 16 changes to the lowest. Another learned potential relaxed 96 more starts. DFT relaxed 4 of the proposed structures.", "known_errors": ["Against 9 binding energies of H, O and small molecules on Ru, Rh and Ir, derived from measurements, the mean absolute error was 0.33 eV (29% of the mean size) in rev-vdW-DF2, 0.49 (43%) in r²SCAN+rVV10, 0.33 (29%) in optB88-vdW and 0.29 (25%) in RPBE. In rev-vdW-DF2, all of them were too strong. RPBE's error is mostly that of NH₃ and two alkanes, which it binds too weakly or not at all. In rev-vdW-DF2, 7 differences between them of over 0.2 eV (0.61 on average) were 25% off, and 100% had the right sign. So rev-vdW-DF2 missed our pass mark (0.2 eV and 25%, with differences under 50% off and 85% right in sign). Trends between faces are barely tested. No measured case had a halogen, a precursor or a large ligand, or was on Mo or a compound.", "A random 75 early fragments were searched again, about three times as hard and from another seed. In rev-vdW-DF2 that found a state over 0.1 eV lower (3% of a mean formation energy) in 6 of them, by at most 0.8 eV. The larger ones among them had had about 50 to 65 starts on PET-MAD, where later ones have 112."], "first_starts_that_became_something_else_on_PET-MAD": {"2 H* + Si*": 16, "SiH* + H*": 14}, "formation_energy_eV": {"reaction": "SiH4(g) → SiH2* + H2(g)", "rev-vdW-DF2": -2.16, "r²SCAN+rVV10": -2.4, "optB88-vdW": -1.97, "RPBE": -1.56, "range": "0.84 eV, 42% of their mean size (0.43 eV without RPBE)", "signs": "agree"}, "in_rev-vdW-DF2": {"bonded": "Si to 4 Rh; H to 1 Rh (×2)", "bonds_to_the_slab_Å": {"Si1–Rh(s)": [2.28, 2.53, 2.54, 2.54], "H2–Rh(s)": [1.7], "H3–Rh(s)": [1.7]}, "own_bonds_Å": {"Si1–H2": 1.76, "Si1–H3": 1.76}, "bader_charge_e": 0.47, "bader_charges_e": {"Si1": 1.13, "H2": -0.33, "H3": -0.33}, "work_function_eV": {"clean": 5.15, "with_it": 5.07}, "d_band_centre_of_the_bonded_atoms_when_clean_eV": -1.8, "largest_move_of_a_slab_atom_Å": 0.23, "wavenumbers_cm-1": "130 191 324 411 494 713 775 1447 1465", "structure_Å": "Si1 0.00 0.00 0.68; H2 -0.31 1.70 1.02; H3 1.72 0.04 1.02; Rh(s) -0.29 -0.35 -1.55; Rh(s) 0.04 2.20 -0.56; Rh(s) 2.15 0.48 -0.57; Rh(s) -1.56 -1.91 0.09"}, "doubts": ["Some of these results are doubtful; see the notes after them."], "notes_on_the_results": {"doubts": ["In DFT 3 of its 4 starts didn't stay whole, and the lowest of those became 2 H* + Si*, so this minimum may be a high and short-lived one, whose energy is no guide to how strongly the face binds it."]}, "run_times": ["a search for a fragment's poses with the learned potential PET-MAD (75 atoms): 163 s on 16 vCPUs (Intel Xeon).", "relaxations with a learned potential, and not DFT (75 atoms): 12 s on one shared H100.", "rev-vdW-DF2 relaxation of a slab, 5 runs (72 to 75 atoms): 34 to 334 s each on 16 vCPUs (AMD EPYC).", "rev-vdW-DF2 single point on a slab, with a search for lower electronic states, 3 runs (72 to 75 atoms): 15 to 287 s each on 16 vCPUs (AMD EPYC).", "r²SCAN+rVV10 single point on a slab, with a search for lower electronic states, 2 runs (72 to 75 atoms): 134 to 139 s each on 16 vCPUs (AMD EPYC).", "optB88-vdW single point on a slab, with a search for lower electronic states, 2 runs (72 to 75 atoms): 33 to 38 s each on 16 vCPUs (AMD EPYC).", "RPBE single point on a slab, with a search for lower electronic states, 2 runs (72 to 75 atoms): 33 to 38 s each on 16 vCPUs (AMD EPYC).", "rev-vdW-DF2 force constants of an adsorbate by finite differences in the DFT code (75 atoms): 220 s on 16 vCPUs (AMD EPYC)."]}